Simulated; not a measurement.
{"formula": "MnCo4", "space_group": "I4/m", "property": "orbital make-up of the electronic states", "method": {"name": "r²SCAN, with Löwdin's projections of the states", "program": "our DFT code", "known_error": "In our tests on 61 crystals, our DFT code and VASP agreed within 0.05 eV on a centre and 1 point on a share nine times in ten, but another choice of orbitals often changes a share by 10 to 60% of itself, and typically moves a centre by 0.1 eV, or by 0.3 for an early metal's d and 0.7 for a metal's p."}, "notes": ["Our DFT code projects the states on free atoms' orbitals, made orthogonal by Löwdin's method, and our own script averages over energy, so counts and shares are approximate.", "A shell's centre is the mean energy of the middle 80% of its filled states, over all its element's atoms, and its marks are the means around their 10% and 90% points. Its count includes its share of the bonds, so a formally empty shell has one too.", "Energies are from the Fermi level, and states are counted down to −12 eV. A shell may have gaps between its marks, so its centre is a mean and needn't be a level. Weight in a distant band can pull a mark far out, and the centre too.", "Densities of states are of both spins, and are converged to about 5%, except beside narrow peaks and in dips. Those at the Fermi level are averaged over about 0.1 eV, so beside a steep edge they take in its tail.", "The rest of the states lies in shells that aren't named, such as most elements' outer s, or in no orbital, as between the atoms. Most metals' empty p shells aren't projected on, so their neighbours' counts and shares take in part of that weight.", "The remaining notes are on the crystal's structure and ground state.", "r²SCAN puts the magnetic metals Cr, Fe and Co too low in energy beside many of their compounds, so one that has been made can seem unstable, most of all where that element is among its competing phases.", "r²SCAN can give a metal moments that are too large, or that the real one lacks, and can choose the wrong order."], "structure": {"cell": {"a": 5.549, "c": 3.718}, "sites": [["Mn", "2a", 0, 0, 0], ["Co", "8h", 0.1966, 0.4078, 0]], "relaxed_in": "r²SCAN", "starting_structure": "a calculated one from the Alexandria database"}, "values": {"filled_shells": {"Mn 3d": {"electrons_per_atom": 5.8, "centre_eV": -2.37, "lower_mark_eV": -4.7, "upper_mark_eV": -0.8}, "Co 3d": {"electrons_per_atom": 7.8, "centre_eV": -2.68, "lower_mark_eV": -4.7, "upper_mark_eV": -0.8}}, "states_at_the_fermi_level_per_eV_per_atom": 0.67, "mean_states_per_eV_per_atom_in_ranges_from_the_fermi_level": {"−1.5 to 0 eV": 1.25, "−0.3 to 0 eV": 0.68, "0 to 0.3 eV": 0.66, "0 to 1.5 eV": 0.9}, "shares_at_the_fermi_level_percent": {"Co 3d": 73, "Mn 3d": 12, "the rest": 15}, "states_at_the_fermi_level_per_eV_per_atom_of_its_element": {"Mn 3d": 0.41, "Co 3d": 0.61}}, "ground_state": {"method": "r²SCAN", "program": "our DFT code", "energy_above_hull_meV_per_atom": 106, "magnetic_order": "ferromagnetic"}, "notes_on_the_results": {"notes": ["Within 1.5 eV of the Fermi level the density of states, per eV and atom and averaged over about 0.1 eV, is highest (2.14) at −1.10 eV. Within 1.5 eV of the Fermi level it is lowest (0.64) at +0.25 eV."]}, "run_times": {"this_property": ["Our DFT code, r²SCAN single point with density of states (5 atoms, 12×12×12 k-mesh, 21×21×21 k-mesh for the density of states, spin-polarised): 46 s on 16 vCPUs (AMD EPYC)."]}}